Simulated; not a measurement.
{"formula": "Ca2CeWO6", "space_group": "R-3", "property": "relaxed structure and formation energy", "method": {"name": "r²SCAN+U (U = 1 eV on Ce and 3 eV on W)", "program": "dft", "known_error": "On oxides and halides of Ce and uranium in our tests, it missed measured formation enthalpies by 0.04 eV per atom on average."}, "notes": ["A learned potential took the relaxation's first steps, and DFT finished it. No distortion of lower symmetry was looked for, except any that an order of spins or orbitals brings, so the crystal may be unstable against one.", "The values with spin–orbit coupling rest on a further run, with no atom moved and the spins started along c. All the others leave it out.", "The hull is built from a list of measured and predicted phases of these elements, in the same method. Most of those were relaxed by a learned potential and then loosely by DFT, which in a few left the potential's cell as it was.", "The energies of the metals with a U, and of O₂, F₂ and Cl₂, each have a shift that is fitted to measured formation enthalpies.", "The formation energy is relative to fcc Ca, Ce's fitted energy, W's fitted energy and O₂'s fitted energy.", "Our list of phases has no other structure of this formula, so none was compared.", "The electrons with a U may settle in several states, and this is the lowest that a search found in this cell. The moment on Ce is the spin alone, without the orbital moment, which opposes the spin and is usually larger.", "The formation energy isn't corrected for spin–orbit coupling.", "The gap in r²SCAN+U may be too narrow, but a U on Mo or W can also open a gap in a crystal that is really a metal.", "The magnetic orders were compared without spin–orbit coupling, which is strong on W, and can change which is lowest.", "r²SCAN+U can choose the wrong magnetic order, or give one to a crystal that really has none."], "caution": "Some of these results are doubtful; see the notes after them.", "values": {"formation_energy_eV_per_atom": -3.051, "energy_above_hull_meV_per_atom": 124, "band_gap_eV": 0.83, "gap_is_direct": false, "least_direct_gap_eV": 0.86, "density_g_per_cm3": 5.92, "volume_Å3_per_atom": 14.03, "magnetic_order": "ferromagnetic", "kind_of_order_is_decided_in_this_method": true, "net_moment_μB_per_formula_unit": 2.0, "band_gap_with_spin_orbit_eV": 0.63, "dimensions_of_bonding": 3, "is_polar": false, "nearest_neighbours_Å": {"W–O": 1.98, "Ca–O": 2.32, "Ce–O": 2.37}, "neighbours": {"Ca": "6 O (3 at 2.32 and 3 at 2.53 Å)", "Ce": "6 O at 2.37 Å [CeO₆ octahedron, angles 82 to 98°]", "W": "6 O at 1.98 Å [WO₆ octahedron]", "O": "1 W at 1.98 Å, 2 Ca at 2.32 and 2.53 Å and 1 Ce at 2.37 Å"}, "shortest_distances_of_other_pairs_Å": {"Ca–W": 3.08, "Ca–Ce": 3.5, "Ca–Ca": 3.75}, "lowest_mixture_of_other_formulas": [{"formula": "Ca3WO6", "space_group": "R-3", "share_of_atoms": 0.667, "formation_energy_eV_per_atom": -3.064, "structure_is_from": "the Materials Project"}, {"formula": "Ce11O20", "space_group": "P-1", "share_of_atoms": 0.238, "formation_energy_eV_per_atom": -3.804, "structure_is_from": "the Materials Project"}, {"formula": "Ce2WO6", "space_group": "C2/c", "share_of_atoms": 0.069, "formation_energy_eV_per_atom": -3.26, "structure_is_from": "the Materials Project"}, {"formula": "W", "share_of_atoms": 0.026}], "energy_above_that_mixture_meV_per_atom": 124}, "structure": {"cell": {"a": 5.919, "c": 13.873}, "sites": [["Ca", "6c", 0, 0, 0.2779], ["Ce", "3a", 0, 0, 0], ["W", "3b", 0, 0, 0.5], ["O", "18f", 0.0461, 0.4079, 0.249]], "relaxed_in": "r²SCAN+U (U = 1 eV on Ce and 3 eV on W)", "before_relaxation": {"source": "a calculated one from the Alexandria database", "space_group": "R-3", "cell": {"a": 5.883, "c": 14.367}, "sites": [["Ca", "6c", 0, 0, 0.2775], ["Ce", "3a", 0, 0, 0], ["W", "3b", 0, 0, 0.5], ["O", "18f", 0.0287, 0.4065, 0.2533]]}}, "notes_on_the_results": {"notes": ["One compound that might be among its lowest competing phases, Ce₁₆O₂₇ (from the Materials Project, space group P1, with 86 atoms in its primitive cell), went uncalculated, so the energy above the hull may be too low.", "Through its 6 O, Ca shares a face with 1 W, edges with 3 Ca and 3 Ce, and corners with 3 W. Through its 6 O, Ce shares edges with 6 Ca, and corners with 6 W. Through its 6 O, W shares faces with 2 Ca, and corners with 6 Ca and 6 Ce.", "The Ca₃WO₆ in the mixture lies 8 meV per atom below a measured form, which is in space group P2_1/c (COD 1563081).", "The lowest calculated mixture of competing phases rests on the fitted energy of W, with which that metal's compounds are usually off by 0.1 eV for each of its atoms, and seldom by over 0.3. Alloys and other metal-rich compounds of W are left out in r²SCAN+U, and one of them might lower the mixture.", "Occupations of the f and d shells' natural orbitals, out of 1 for each spin, with U = 1 eV on Ce and 3 eV on W: Ce, majority 0.99, 0.05, 0.03 × 2, 0.01 × 3 and minority 0.03, 0.02 × 2, 0.01 × 3, 0.00; W, majority 0.95, 0.38 × 2, 0.28 × 2 and minority 0.37 × 2, 0.25 × 2, 0.24.", "The band gap is indirect, from the zone-boundary point k = (0, 0, 1.5) to Γ. Both edges of the gap belong to the majority spin. The least direct gap within one spin lies at Γ. Here k is in the reciprocal axes of the conventional cell."]}, "run_times": {"relaxation_and_ground_state": ["The learned potential PET-MAD, first guess at the structure, which DFT may not use (10 atoms): 9 s on 4 vCPUs (AMD EPYC).", "r²SCAN+U single point, 14 runs (10 atoms): from 9 s (4×4×4 k-mesh, spin-polarised) to 38 s (256 k-points, spin-polarised, light settings) on 4 vCPUs, summing to 4.9 min.", "r²SCAN+U single point, 10 runs (spin-polarised): from 13 s (20 atoms, 81 k-points, light settings) to 5.6 min (40 atoms, 128 k-points) on 16 vCPUs (Intel Xeon), summing to 15 min.", "r²SCAN+U search for the lowest filling of the orbitals, 2 runs (10 atoms, 3×3×3 k-mesh, spin-polarised, light settings): 17 to 46 s each on 4 vCPUs.", "r²SCAN+U relaxation (10 atoms, 5×5×5 k-mesh, spin-polarised, 7 steps): 23 s on 16 vCPUs (AMD EPYC).", "r²SCAN+U single point with band energies, 2 runs (10 atoms, 8×8×8 k-mesh, spin-polarised): 22 s (bands at 6 k-points) and 32 s (bands at 172 k-points) on 16 vCPUs (Intel Xeon).", "r²SCAN+U single point with band energies (10 atoms, 98 k-points, bands at 15 k-points, spin-polarised): 27 s on 4 vCPUs (Intel Xeon).", "r²SCAN+U+SOC single point with band energies, 2 runs (10 atoms, 98 k-points): 17 s (bands at 15 k-points) and 67 s (with a search for the band edges over many further k-points) on 16 vCPUs.", "Together these used 5.2 vCPU-hours."]}}